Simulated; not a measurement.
{"formula": "MnTiWO6", "space_group": "P-31c", "property": "relaxed structure and formation energy", "method": {"name": "r²SCAN+U (U = 1.7 eV on Mn, 1.4 eV on Ti and 3 eV on W)", "program": "dft", "known_error": "On oxides and halides with a U in our tests, it missed measured formation enthalpies by 0.03 eV per atom and volumes by 1% on average. Its competing phases and elements may have used any of our builds. Put on one zero, their energies agreed within 0.13 meV per atom in nine of ten, but about one magnetic run in fifty ended in another state."}, "notes": ["A learned potential took the relaxation's first steps, and DFT finished it. No distortion of lower symmetry was looked for, except any that an order of spins or orbitals brings, so the crystal may be unstable against one.", "The values with spin–orbit coupling rest on a further run, with no atom moved and the spins started along c. All the others leave it out.", "The hull is built from a list of measured and predicted phases of these elements, in the same method. Most of those were relaxed by a learned potential and then loosely by DFT, which in a few left the potential's cell as it was.", "The energies of the metals with a U, and of O₂, F₂ and Cl₂, each have a shift that is fitted to measured formation enthalpies.", "The formation energy is relative to Mn's fitted energy, Ti's fitted energy, W's fitted energy and O₂'s fitted energy.", "Our list of phases has no other structure of this formula, so none was compared.", "The formation energy isn't corrected for spin–orbit coupling.", "In our tests on oxides of divalent Mn or Ni, the gap in r²SCAN with a U was mostly too narrow, by up to 1.8 eV.", "r²SCAN+U can choose the wrong magnetic order, or give one to a crystal that really has none."], "values": {"formation_energy_eV_per_atom": -2.543, "energy_above_hull_meV_per_atom": 61, "band_gap_eV": 2.48, "gap_is_direct": true, "least_direct_gap_eV": 2.48, "density_g_per_cm3": 6.19, "volume_Å3_per_atom": 11.41, "magnetic_order": "antiferromagnetic", "kind_of_order_is_decided_in_this_method": true, "net_moment_μB_per_formula_unit": 0.0, "band_gap_with_spin_orbit_eV": 2.43, "dimensions_of_bonding": 3, "is_polar": false, "nearest_neighbours_Å": {"W–O": 1.92, "Ti–O": 1.96, "Mn–O": 2.21}, "neighbours": {"Mn": "6 O at 2.21 Å [MnO₆ octahedron]", "Ti": "6 O at 1.96 Å [TiO₆ octahedron, angles 81 to 94°]", "W": "6 O at 1.92 Å [WO₆ octahedron, angles 83 to 93°]", "O": "1 W at 1.92 Å, 1 Ti at 1.96 Å (W–O–Ti 98°) and 1 Mn at 2.21 Å"}, "shortest_distances_of_other_pairs_Å": {"Ti–W": 2.93, "Mn–Ti": 3.73, "Mn–W": 3.73}, "lowest_mixture_of_other_formulas": [{"formula": "MnWO4", "space_group": "P2/c", "share_of_atoms": 0.667, "formation_energy_eV_per_atom": -2.255, "structure_is_from": "the Materials Project"}, {"formula": "TiO2", "space_group": "I4_1/amd", "share_of_atoms": 0.333, "formation_energy_eV_per_atom": -3.301, "structure_is_from": "the Materials Project"}], "energy_above_that_mixture_meV_per_atom": 61}, "structure": {"cell": {"a": 5.079, "c": 9.189}, "sites": [["Mn", "2b", 0, 0, 0], ["Ti", "2c", "1/3", "2/3", 0.25], ["W", "2d", "2/3", "1/3", 0.25], ["O", "12i", 0.006, 0.3613, 0.6363]], "relaxed_in": "r²SCAN+U (U = 1.7 eV on Mn, 1.4 eV on Ti and 3 eV on W)", "before_relaxation": {"source": "a calculated one from the Alexandria database", "space_group": "P-31c", "cell": {"a": 5.141, "c": 9.383}, "sites": [["Mn", "2b", 0, 0, 0], ["Ti", "2c", "1/3", "2/3", 0.25], ["W", "2d", "2/3", "1/3", 0.25], ["O", "12i", 0.0038, 0.36, 0.6369]]}}, "notes_on_the_results": {"notes": ["Through its 6 O, Mn shares corners with 6 Ti and 6 W. Through its 6 O, Ti shares edges with 3 W, and corners with 6 Mn. Through its 6 O, W shares edges with 3 Ti, and corners with 6 Mn.", "The TiO₂ in the mixture lies 8 meV per atom below its usual form, which is in space group P4_2/mnm (COD 9001681).", "Occupations of the d shells' natural orbitals, out of 1 for each spin, with U = 1.7 eV on Mn and 1.4 eV on Ti and 3 eV on W: Mn, majority 1.00 × 3, 0.97 × 2 and minority 0.08 × 2, 0.02 × 3; Ti, 0.30 × 2, 0.17 × 2, 0.16 in both spins; W, 0.40 × 2, 0.33 × 3 in both spins.", "The band gap is direct, at M."]}, "run_times": {"relaxation_and_ground_state": ["The learned potential PET-OMat, first guess at the structure, which DFT may not use (18 atoms): 11 s on 4 vCPUs (AMD EPYC).", "r²SCAN+U single point, 5 runs (18 atoms, spin-polarised): from 11 s (48 k-points, light settings) to 17 s (96 k-points, light settings) on 4 vCPUs (AMD EPYC), summing to 69 s.", "r²SCAN+U single point, 7 runs (spin-polarised): from 11 s (36 atoms, 24 k-points, light settings) to 41 s (72 atoms, 24 k-points, light settings) on 16 vCPUs (AMD EPYC), summing to 2.2 min.", "r²SCAN+U relaxation (18 atoms, 48 k-points, spin-polarised, 6 steps): 13 s on 16 vCPUs (AMD EPYC).", "r²SCAN+U single point with band energies, 2 runs (18 atoms, 256 k-points, spin-polarised): 15 s (bands at 11 k-points) and 34 s (bands at 72 k-points) on 16 vCPUs.", "r²SCAN+U single point with band energies (18 atoms, 48 k-points, bands at 12 k-points, spin-polarised): 17 s on 4 vCPUs (AMD EPYC).", "r²SCAN+U+SOC single point with band energies (18 atoms, 48 k-points, bands at 12 k-points): 41 s on 16 vCPUs (AMD EPYC).", "Together these used 69 vCPU-minutes."]}}